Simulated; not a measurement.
{"formula": "BiAs2", "space_group": "C2/m", "property": "band gap", "method": {"name": "HSE06, without phonons or spin–orbit coupling, but for the values that name the coupling", "program": "dft", "known_error": "In our tests HSE06 closed several narrow gaps, of up to 0.3 eV, and an optical one of 0.75 eV. A zero can also be false where the real crystal has a lower symmetry."}, "values": {"band_gap_eV": 0.0, "band_gap_with_spin_orbit_eV": 0.0}, "structure": {"cell": {"a": 11.414, "b": 3.908, "c": 8.61, "beta": 120.81}, "sites": [["Bi", "4i", 0.0466, 0, 0.2445], ["As", "4i", 0.2356, 0, 0.8968], ["As", "4i", 0.3939, 0, 0.5012]], "relaxed_in": "r²SCAN+rVV10", "starting_structure": "a calculated one from the Open Quantum Materials Database"}, "ground_state": {"method": "r²SCAN+rVV10", "program": "dft", "energy_above_hull_meV_per_atom": 61, "band_gap_eV": 0.0, "band_gap_with_spin_orbit_eV": 0.0, "magnetic_order": "none"}, "notes_on_the_results": {"notes": ["The valence and conduction bands overlap, by at least 0.17 eV.", "When HSE06 is made self-consistent with spin–orbit coupling, any gap is still under 0.05 eV."]}, "run_times": {"this_property": ["HSE06 single point with band energies (6 atoms, 108 k-points, bands at 5 k-points): 18 s on 16 vCPUs (AMD EPYC).", "HSE06+SOC single point with band energies (6 atoms, 108 k-points, bands at 2 k-points): 2.9 min on 16 vCPUs (AMD EPYC).", "Together these used 51 vCPU-minutes."]}}